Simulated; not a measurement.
{"formula": "Ba2Ta2TeO10", "space_group": "Pbca", "property": "electric field gradients and quadrupole couplings", "method": {"name": "r²SCAN", "program": "dft", "known_error": "In our tests on 74 crystals, 83 quadrupole couplings of various elements lay typically 10% from the measured ones, and within 25% four times in five, though small ones can be far off."}, "notes": ["The gradients are for atoms at rest. Vzz is the tensor's principal value of largest size. A coupling is the size of eQVzz/h, for the isotope's tabulated quadrupole moment Q (Stone, IAEA, INDC(NDS)-0833, 2021). A site's number counts its element's sites in the structure's order.", "Spin–orbit coupling is left out, which can move the gradients at and beside Ta and Te. In our tests it moved some heavy elements' by next to nothing, and Bi's in Bi₂Se₃ by over half.", "The remaining notes are on the crystal's structure and ground state.", "In a wide-gap oxide of Ti, V, Nb, Ta, Mo or W, the gap in r²SCAN is typically 0 to 15% below the measured edge of absorption, by our tests."], "caution": "Some of these results are doubtful; see the notes after them.", "structure": {"cell": {"a": 7.225, "b": 12.56, "c": 9.973}, "sites": [["Ba", "8c", 0.0132, 0.1424, 0.3899], ["Ta", "8c", 0.2031, 0.1042, 0.7546], ["Te", "4a", 0, 0, 0], ["O", "8c", 0.0552, 0.5829, 0.8305], ["O", "8c", 0.081, 0.1376, 0.9318], ["O", "8c", 0.122, 0.5541, 0.3461], ["O", "8c", 0.2199, 0.2421, 0.7045], ["O", "8c", 0.2327, 0.5151, 0.595]], "relaxed_in": "r²SCAN", "starting_structure": "a guess, made by putting other elements into another crystal's structure, and relaxing or resizing it with learned potentials"}, "values": {"sites": {"Ba": {"Vzz_1e21_V_per_m2": -4.18, "asymmetry": 0.79, "isotope": "137Ba", "quadrupole_coupling_size_MHz": 23.9, "highest_NQR_line_MHz": 13.1}, "Ta": {"Vzz_1e21_V_per_m2": 14.3, "asymmetry": 0.68, "isotope": "181Ta", "quadrupole_coupling_size_MHz": 1095, "highest_NQR_line_MHz": 223}, "Te": {"Vzz_1e21_V_per_m2": -13.7, "asymmetry": 0.23}, "O1": {"Vzz_1e21_V_per_m2": -2.45, "asymmetry": 0.61, "Vzz_axis": "at 75° to its shortest bond (to Ta)", "isotope": "17O", "quadrupole_coupling_size_MHz": 1.52, "highest_NQR_line_MHz": 0.428}, "O2": {"Vzz_1e21_V_per_m2": 8.89, "asymmetry": 0.28, "Vzz_axis": "towards a neighbouring Te", "isotope": "17O", "quadrupole_coupling_size_MHz": 5.5, "highest_NQR_line_MHz": 1.63}, "O3": {"Vzz_1e21_V_per_m2": 11.6, "asymmetry": 0.29, "Vzz_axis": "towards a neighbouring Te", "isotope": "17O", "quadrupole_coupling_size_MHz": 7.18, "highest_NQR_line_MHz": 2.12}, "O4": {"Vzz_1e21_V_per_m2": -3.14, "asymmetry": 0.92, "Vzz_axis": "towards a neighbouring Ta", "isotope": "17O", "quadrupole_coupling_size_MHz": 1.94, "highest_NQR_line_MHz": 0.521}, "O5": {"Vzz_1e21_V_per_m2": 9.91, "asymmetry": 0.12, "Vzz_axis": "towards a neighbouring Te", "isotope": "17O", "quadrupole_coupling_size_MHz": 6.14, "highest_NQR_line_MHz": 1.84}}}, "ground_state": {"method": "r²SCAN", "program": "dft", "energy_above_hull_meV_per_atom": 0, "magnetic_order": "none"}, "notes_on_the_results": {"notes": ["By Löwdin's projections, O2's p orbital along the axis of Vzz holds 1.52 electrons, and the two across it 1.74 each on average; O3's p orbital along the axis of Vzz holds 1.48 electrons, and the two across it 1.78 each on average; O5's p orbital along the axis of Vzz holds 1.50 electrons, and the two across it 1.77 each on average. These counts move charge from anions to cations, so they compare only between sites with like neighbours, and to about 0.03 electron. In our tests such counts followed large changes of a gradient, but not always those of about 10%.", "Where the asymmetry is near 1, Vzz's sign and axis say little."]}, "run_times": {"this_property": ["r²SCAN single point with electric field gradients (60 atoms, 54 k-points): 31 s on 16 vCPUs (AMD EPYC).", "r²SCAN single point (60 atoms, 54 k-points): 41 s on 16 vCPUs (AMD EPYC).", "Together these used 19 vCPU-minutes."]}}